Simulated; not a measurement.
{"formula": "Mn2I3Br", "space_group": "P3m1", "property": "magnetocrystalline anisotropy and orbital moments", "method": {"name": "r²SCAN with spin–orbit coupling, in the projected form, by second variation, without the spins' canting", "program": "dft", "known_error": "On insulators with first-row d³ or high-spin d⁵ ions in our tests, it missed the measured anisotropy by up to 0.35 meV per magnetic atom. On eight of those in the DFT code, second variation missed by up to 0.13 meV, which was half of that crystal's measured value, and gave the wrong sign for one with a tiny anisotropy. r²SCAN has no unique form for spins that can tilt. On 60 random magnets with small cells, in the DFT code but with older PAW data and coarser k-meshes, the spin–orbit part in its multicollinear form, which we trust less, differed from the projected form's by a median of 21%, and had the other sign for 6."}, "notes": ["These values belong to the calculated collinear order, which may well not be the real one, and another order would have others.", "The anisotropy is for 0 K, and includes the dipolar energy. We haven't tested the orbital moments against measurements.", "The remaining notes are on the crystal's structure and ground state.", "In our tests on five chlorides and bromides, the gap in r²SCAN with a U was up to 1.5 eV too narrow.", "With spin–orbit coupling a gap in r²SCAN+U+rVV10 is usually too narrow, so it needn't be nearer the real one than the gap without.", "r²SCAN+U+rVV10 can choose the wrong magnetic order, or give one to a crystal that really has none."], "caution": "Some of these results are doubtful; see the notes after them.", "values": {"anisotropy_constant_MJ_per_m3": -0.28, "anisotropy_energy_meV_per_magnetic_atom": -0.17, "easy_plane_at_right_angles_to": "c", "direction_is_clear_of_the_known_error": false, "orbital_moments_μB": {"spins along c": {"Mn2": 0.026, "Mn1": 0.019, "I1": 0.005, "I3": 0.005, "I2": 0.007}, "spins along b": {"Mn2": 0.026, "Mn1": 0.019, "I1": 0.005, "I3": 0.005, "I2": 0.006}}}, "structure": {"cell": {"a": 4.083, "c": 13.379}, "sites": [["Mn", "1a", 0, 0, 0], ["Mn", "1b", "1/3", "2/3", 0.4824], ["I", "1a", 0, 0, 0.3563], ["I", "1b", "1/3", "2/3", 0.8732], ["I", "1c", "2/3", "1/3", 0.6091], ["Br", "1c", "2/3", "1/3", 0.1062]], "relaxed_in": "r²SCAN+U+rVV10 (U = 1.7 eV on Mn)", "starting_structure": "a calculated one, made by putting other elements into a structure from the Materials Project or the Crystallography Open Database and relaxing it with the learned potential PET-OMat"}, "ground_state": {"method": "r²SCAN+U+rVV10", "program": "dft", "energy_above_hull_meV_per_atom": 12, "magnetic_order": "ferrimagnetic", "kind_of_order_is_decided_in_this_method": false}, "notes_on_the_results": {"notes": ["In the calculated order, spins are parallel out to 4.08 Å, and opposed in all of the Mn1–Mn2 pairs at 6.87 Å and in none of the Mn1–Mn1 pairs at 7.07 Å. An element's sites are numbered as they come in the structure. The real crystal's pattern can be another.", "Spin–orbit coupling is added to the collinear state by second variation. In r²SCAN the spin moments within atomic spheres are Mn2 4.56, Mn1 −4.54, I1 0.08, I3 0.08, I2 −0.08, Br −0.07 μB. This calculation leaves out the U, so its moments and gap differ from the ground state's. Without spin–orbit coupling, and on a rough k-mesh, the gap is about 2.0 eV.", "The spins come out lying in the plane at right angles to c. Along c they cost 0.171 meV per magnetic atom more, so K = −0.283 MJ/m³, to within about 0.001 from the k-points and their smearing. In our tests on insulators semilocal functionals have missed by as much as this K, so which direction is easiest is in some doubt.", "In meV per magnetic atom, the energy along b less that along c is made of −0.018 from spin–orbit coupling in second variation and −0.153 from the dipolar fields between the atoms (without a sample's shape). Half the change in each element's spin–orbit energy is Mn +0.024, I −0.065, Br +0.016. That splits what two elements cause together equally between them, and would add up to the first part if second order were exact.", "Orbital moments are means over a site's atoms, projected on orthogonalised (Löwdin) atomic orbitals, in second variation, and positive where parallel to the atom's spin.", "The elements' parts nearly cancel, so second variation may be far off a self-consistent result.", "The dipolar part is summed over the spin density of the run without spin–orbit coupling. It leaves out each atom's field on itself, taking an atom to be all the points that lie nearest to it. With touching spheres as the atoms, it would be −0.152 meV per magnetic atom, in place of −0.153.", "In its projected form, r²SCAN sees the spin density only along the direction that is being tested, so a tilt of the spins away from that direction has no exchange field. Symmetry lets the spins cant when they lie along some of these directions. The projected form leaves out the energy of that canting, which can exceed the whole anisotropy, and reverse its sign. Second variation in the multicollinear form, which includes canting but can also give an ion a false anisotropy, above all one of spin ½, would make the whole energy along b less that along c −0.164 meV per magnetic atom, in place of −0.171.", "The finest k-mesh has 480 points, with a smearing of 0.05 eV. The directions are compared by their free energies at that smearing. The PAW data and the cutoff, of 528 eV, are the defaults of the DFT code.", "The remaining notes are on the crystal's structure and ground state.", "The crystal's relaxation began in space group Cm with 6 atoms in the primitive cell, and ended within 0.03 Å of the higher symmetry of space group P3m1.", "Its opposed Mn moments are equal, as in an antiferromagnet, and it counts as ferrimagnetic only because no symmetry relates their sites."]}, "run_times": {"this_property": ["r²SCAN single point (6 atoms, 60 k-points, spin-polarised): 13 s on 4 vCPUs (Intel Xeon).", "NumPy and SciPy, dipolar sum over the spin density: 3 s on 4 vCPUs (Intel Xeon).", "r²SCAN single point with force-theorem magnetic anisotropy, continued from the converged state, 3 runs (6 atoms, 60 k-points, spin-polarised): from 29 s to 2.2 min (480-point k-mesh for the non-self-consistent bands) on 4 vCPUs (Intel Xeon), summing to 4.0 min.", "Together these used 17 vCPU-minutes."]}}